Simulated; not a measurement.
{"formula": "Ti2ON2", "space_group": "P1", "property": "refractive index and optical absorption", "method": {"name": "r²SCAN by independent particles, moved to HSE06's gap, without excitons, local fields, phonons or spin–orbit coupling", "program": "dft", "known_error": "In our tests on 54 crystals with direct gaps over 1.2 eV, it missed the refractive index measured below the gap by 3% on average, while Abbe numbers were about a quarter too high, and absorption near the edge was often only half the measured."}, "notes": ["The onsets share the error of HSE06's gap. In our tests on 25 oxides of early transition metals to which it gave 2 to 4 eV, HSE06 missed the measured gap, mostly an edge of absorption, by 0.4 eV on average, and was usually too wide.", "The remaining notes are on the crystal's structure and ground state.", "The gap in r²SCAN is typically 20 to 30% too narrow, by our tests."], "caution": "Some of these results are doubtful; see the notes after them.", "structure": {"cell": {"a": 8.148, "b": 8.153, "c": 8.175, "alpha": 109.46, "beta": 109.44, "gamma": 109.37}, "sites": [["Ti", "1a", 0, 0, 0], ["Ti", "1a", 0.0002, 0.5174, 0.5075], ["Ti", "1a", 0.0313, 0.8027, 0.2447], ["Ti", "1a", 0.1999, 0.2565, 0.4529], ["Ti", "1a", 0.236, 0.9663, 0.7018], ["Ti", "1a", 0.2427, 0.4586, 0.2041], ["Ti", "1a", 0.2826, 0.7539, 0.0333], ["Ti", "1a", 0.4426, 0.7062, 0.7333], ["Ti", "1a", 0.4898, 0.0177, 0.4941], ["Ti", "1a", 0.4885, 0.4938, 0.9814], ["Ti", "1a", 0.5309, 0.2908, 0.2468], ["Ti", "1a", 0.7024, 0.2672, 0.9567], ["Ti", "1a", 0.7418, 0.5409, 0.7852], ["Ti", "1a", 0.7529, 0.0532, 0.2951], ["Ti", "1a", 0.7929, 0.7542, 0.5335], ["Ti", "1a", 0.96, 0.2215, 0.7483], ["O", "1a", 0.2614, 0.733, 0.2711], ["O", "1a", 0.5022, 0.9614, 0.7259], ["O", "1a", 0.5305, 0.5592, 0.2718], ["O", "1a", 0.5416, 0.7801, 0.036], ["O", "1a", 0.7166, 0.7829, 0.7631], ["O", "1a", 0.7145, 0.9499, 0.479], ["O", "1a", 0.7679, 0.2658, 0.2167], ["O", "1a", 0.9531, 0.2447, 0.0102], ["N", "1a", 0.0347, 0.7734, 0.9869], ["N", "1a", 0.0367, 0.0146, 0.7668], ["N", "1a", 0.2169, 0.4676, 0.9497], ["N", "1a", 0.2203, 0.7388, 0.7692], ["N", "1a", 0.2309, 0.52, 0.4547], ["N", "1a", 0.2649, 0.2314, 0.224], ["N", "1a", 0.2702, 0.0548, 0.5042], ["N", "1a", 0.4473, 0.2327, 0.957], ["N", "1a", 0.4538, 0.4597, 0.7233], ["N", "1a", 0.487, 0.0464, 0.263], ["N", "1a", 0.726, 0.276, 0.7203], ["N", "1a", 0.7543, 0.497, 0.5312], ["N", "1a", 0.7677, 0.5426, 0.0457], ["N", "1a", 0.9384, 0.9932, 0.2169], ["N", "1a", 0.9793, 0.7305, 0.4439], ["N", "1a", 0.9977, 0.2768, 0.5412]], "relaxed_in": "r²SCAN", "starting_structure": "a calculated one from the Materials Project"}, "values": {"refractive_index_at_long_wavelengths": 2.99, "electronic_permittivity": 8.93, "refractive_index_at_589_nm": 3.3, "refractive_index_at_589_nm_by_polarisation": {"at 55° from a": 3.26, "perpendicular to the ac plane": 3.31, "at 35° from c": 3.34}, "birefringence_at_long_wavelengths": 0.046, "birefringence_at_589_nm": 0.078, "abbe_number": null, "onset_of_direct_absorption_at_1_per_μm_eV": 2.51, "onset_above_band_gap_eV": 0.44, "onset_of_direct_absorption_at_10_per_μm_eV": 2.99, "direct_absorption_at_589_nm_per_μm": 0.052, "efficiency_of_an_ideal_solar_cell_0.5_μm_thick_by_direct_absorption_percent": 12.0}, "ground_state": {"method": "r²SCAN", "program": "dft", "energy_above_hull_meV_per_atom": 63, "magnetic_order": "none"}, "notes_on_the_results": {"notes": ["Every transition is moved up by 0.76 eV, which makes the least direct gap 2.07 eV, as in HSE06. That is also its band gap, to within 0.02 eV.", "The transition across r²SCAN's least direct gap, at Γ, is weak: its Kane energy 2|p|²/m is 0.02 eV, as a mean over polarisations. The first transition at that point whose mean Kane energy is 1 eV or more lies 1.04 eV higher.", "Direct absorption that is under 1 per μm, but can still matter in a thick piece, begins at the least direct gap of 2.07 eV.", "Some polarisation reaches 1 per μm at 2.35 eV, and at 2.74 eV all of them do, a spread of 0.39 eV. The first polarisation lies at 51° from b and the last at 53° from a, 89° apart.", "Up to 9 eV, the mean ε₂, smoothed by 0.1 eV, has peaks of 13 at 4.2 eV and 9.1 at 7.6 eV.", "Light of 589 nm lies above the direct gap, so the index there is the real part of a complex one, which we haven't tested and which can change fast with the wavelength. The mean index rises by 0.3141 from 656 to 486 nm, for an Abbe number of 7.3, which doesn't count, since the crystal absorbs at or near those wavelengths.", "Sunlight (AM1.5G) offers 13.2 mA/cm² above the band gap of 2.06 eV, of which a film 500 nm thick on a mirror, with no reflection at its front, absorbs 7.5. With only the radiative loss of a perfect absorber with that gap, a film's efficiency would be 12.0%."]}, "run_times": {"this_property": ["HSE06 single point with band energies (40 atoms, 48 k-points, bands at 5 k-points): 1.9 min on 32 vCPUs (Intel Xeon).", "r²SCAN single point with independent-particle optics (40 atoms, 48 k-points, 340 bands, k·p interpolation between the k-points): 2.4 min on 16 vCPUs (Intel Xeon).", "r²SCAN single point with independent-particle optics (40 atoms, 48 k-points, 1 k-point for the optics, 129 empty bands): 71 s on 16 vCPUs (Intel Xeon).", "Together these used 2.0 vCPU-hours."]}}